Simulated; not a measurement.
{"series": "Ions by the loss of NtBu from Mo(NtBu)X, in the gas", "what_changes": "the ligand X", "about": "These values are gathered from the members' own records, and the series may have further members that aren't given here. A pair of members is compared in the methods that have both. The methods disagree on it if two put it in opposite orders, each by more than any stated margin, and it's otherwise too close to tell if one is within that margin. Signs are counted likewise. A percentage is null where the mean size is within the margin. Agreement between methods doesn't show that they're right.", "quantities": [{"quantity": "the threshold at 0 K of dissociative attachment, with the electron on what is lost, in eV", "methods_and_checks": ["A threshold is the least energy that an electron has to bring for the parts at rest, with no barrier or resonance calculated, and a negative one means that the step gives out energy. Single points in PySCF, in a triple-zeta basis with diffuse functions (quadruple zeta for CCSD(T)), on ωB97X-D3(BJ) structures, with a shared spin–orbit shift and, unless the value is vertical, zero-point energy. A member may never have been made. Each ion has the lowest form that any start reached. Other isomers weren't searched for, and may lie lower. Thresholds of attachment aren't checked against measurements."], "members": [{"member": "e⁻ + Mo(NtBu)H → MoH + NtBu⁻ (X = H)", "ωB97M-V": 3.7, "PBE0-D3(BJ)": 3.68, "r²SCAN-D4": 3.65, "B2GP-PLYP-D3(BJ)": 4.08, "CCSD(T)": 4.0}, {"member": "e⁻ + Mo(NtBu)Me → MoMe + NtBu⁻ (X = Me)", "ωB97M-V": 3.84, "PBE0-D3(BJ)": 3.81, "r²SCAN-D4": 3.76, "B2GP-PLYP-D3(BJ)": 4.21, "CCSD(T)": 4.15}, {"member": "e⁻ + Mo(NtBu)F → MoF + NtBu⁻ (X = F)", "note": "ωB97M-V is 0.43 eV from CCSD(T) for this value, so the main value is unsure.", "ωB97M-V": 4.39, "PBE0-D3(BJ)": 4.47, "r²SCAN-D4": 4.42, "B2GP-PLYP-D3(BJ)": 4.89, "CCSD(T)": 4.82}, {"member": "e⁻ + Mo(NtBu)Cl → MoCl + NtBu⁻ (X = Cl)", "note": "ωB97M-V is 0.45 eV from CCSD(T) for this value, so the main value is unsure.", "ωB97M-V": 4.21, "PBE0-D3(BJ)": 4.28, "r²SCAN-D4": 4.27, "B2GP-PLYP-D3(BJ)": 4.7, "CCSD(T)": 4.66}, {"member": "e⁻ + Mo(NtBu)Br → MoBr + NtBu⁻ (X = Br)", "note": "ωB97M-V is 0.45 eV from CCSD(T) for this value, so the main value is unsure.", "ωB97M-V": 4.16, "PBE0-D3(BJ)": 4.24, "r²SCAN-D4": 4.23, "B2GP-PLYP-D3(BJ)": 4.65, "CCSD(T)": 4.61}, {"member": "e⁻ + Mo(NtBu)(NH2) → Mo(NH2) + NtBu⁻ (X = NH2, amido)", "note": "ωB97M-V is 0.39 eV from CCSD(T) for this value, so the main value is unsure. Mo(NH2) keeps 1 imaginary mode, of up to 197i cm⁻¹, which pushing the atoms that way didn't remove.", "ωB97M-V": 4.27, "PBE0-D3(BJ)": 4.32, "r²SCAN-D4": 4.28, "B2GP-PLYP-D3(BJ)": 4.77, "CCSD(T)": 4.67}, {"member": "e⁻ + Mo(NtBu)(NMe2) → Mo(NMe2) + NtBu⁻ (X = NMe2, dimethylamido)", "ωB97M-V": 4.33, "PBE0-D3(BJ)": 4.36, "r²SCAN-D4": 4.33, "B2GP-PLYP-D3(BJ)": 4.83}, {"member": "e⁻ + Mo(NtBu)(OH) → Mo(OH) + NtBu⁻ (X = OH, hydroxo)", "note": "ωB97M-V is 0.41 eV from CCSD(T) for this value, so the main value is unsure.", "ωB97M-V": 4.46, "PBE0-D3(BJ)": 4.5, "r²SCAN-D4": 4.44, "B2GP-PLYP-D3(BJ)": 4.96, "CCSD(T)": 4.87}], "agreement": {"margin": 0.05, "all methods": {"on_each_member's_sign": {"agree": 8, "disagree": 0}, "on_each_pair's_order": {"agree": 23, "disagree": 0, "too_close_to_tell": 5}}, "PBE0-D3(BJ) against ωB97M-V": {"on_each_member's_sign": {"agree": 8, "disagree": 0}, "on_each_pair's_order": {"agree": 24, "disagree": 0, "too_close_to_tell": 4}, "mean_difference": 0.0375, "mean_absolute_difference_as_percent_of_the_mean_size": 1.2, "mean_absolute_difference_in_changes_between_members_as_percent_of_their_mean_size": 16.2}, "r²SCAN-D4 against ωB97M-V": {"on_each_member's_sign": {"agree": 8, "disagree": 0}, "on_each_pair's_order": {"agree": 23, "disagree": 0, "too_close_to_tell": 5}, "mean_difference": 0.0025, "mean_absolute_difference_as_percent_of_the_mean_size": 1.0, "mean_absolute_difference_in_changes_between_members_as_percent_of_their_mean_size": 20.4}, "B2GP-PLYP-D3(BJ) against ωB97M-V": {"on_each_member's_sign": {"agree": 8, "disagree": 0}, "on_each_pair's_order": {"agree": 27, "disagree": 0, "too_close_to_tell": 1}, "mean_difference": 0.466, "mean_absolute_difference_as_percent_of_the_mean_size": 11.2, "mean_absolute_difference_in_changes_between_members_as_percent_of_their_mean_size": 17.9}, "CCSD(T) against ωB97M-V": {"on_each_member's_sign": {"agree": 7, "disagree": 0}, "on_each_pair's_order": {"agree": 18, "disagree": 0, "too_close_to_tell": 3}, "mean_difference": 0.393, "mean_absolute_difference_as_percent_of_the_mean_size": 9.5, "mean_absolute_difference_in_changes_between_members_as_percent_of_their_mean_size": 21.8}}}, {"quantity": "the threshold at 0 K of dissociative ionisation, in eV", "methods_and_checks": ["A threshold is the least energy that an electron has to bring for the parts at rest, with no barrier or resonance calculated, and a negative one means that the step gives out energy. Single points in PySCF, in a triple-zeta basis with diffuse functions (quadruple zeta for CCSD(T)), on ωB97X-D3(BJ) structures, with a shared spin–orbit shift and, unless the value is vertical, zero-point energy. A member may never have been made. Each ion has the lowest form that any start reached. Other isomers weren't searched for, and may lie lower. The check that follows covers only the members that are marked as within it. On 16 measured thresholds of dissociative ionisation (of halomethanes, three hydrides and three carbonyls), ωB97M-V is off by a mean of 0.25 eV (2.1%), which passes the limit of 3% that was set beforehand, as do its trends."], "members": [{"member": "e⁻ + Mo(NtBu)H → MoH⁺ + NtBu + 2 e⁻ (X = H)", "note": "ωB97M-V is 0.51 eV from CCSD(T) for this value, so the main value is unsure. CCSD(T) is unsure, since its triples move it by 0.70 eV for this value.", "ωB97M-V": 11.46, "PBE0-D3(BJ)": 11.6, "r²SCAN-D4": 11.85, "B2GP-PLYP-D3(BJ)": 11.88, "CCSD(T)": 11.98}, {"member": "e⁻ + Mo(NtBu)Me → MoMe⁺ + NtBu + 2 e⁻ (X = Me)", "note": "ωB97M-V is 0.56 eV from CCSD(T) for this value, so the main value is unsure. CCSD(T) is unsure, since its triples move it by 0.69 eV for this value.", "ωB97M-V": 11.27, "PBE0-D3(BJ)": 11.36, "r²SCAN-D4": 11.6, "B2GP-PLYP-D3(BJ)": 11.7, "CCSD(T)": 11.83}, {"member": "e⁻ + Mo(NtBu)F → MoF⁺ + NtBu + 2 e⁻ (X = F)", "note": "ωB97M-V is 0.63 eV from CCSD(T) for this value, so the main value is unsure. CCSD(T) is unsure, since its triples move it by 0.68 eV for this value.", "ωB97M-V": 12.53, "PBE0-D3(BJ)": 12.72, "r²SCAN-D4": 12.97, "B2GP-PLYP-D3(BJ)": 13.03, "CCSD(T)": 13.16}, {"member": "e⁻ + Mo(NtBu)Cl → MoCl⁺ + NtBu + 2 e⁻ (X = Cl)", "note": "ωB97M-V is 0.64 eV from CCSD(T) for this value, so the main value is unsure. CCSD(T) is unsure, since its triples move it by 0.66 eV for this value.", "ωB97M-V": 12.48, "PBE0-D3(BJ)": 12.62, "r²SCAN-D4": 12.87, "B2GP-PLYP-D3(BJ)": 12.98, "CCSD(T)": 13.13}, {"member": "e⁻ + Mo(NtBu)Br → MoBr⁺ + NtBu + 2 e⁻ (X = Br)", "note": "ωB97M-V is 0.64 eV from CCSD(T) for this value, so the main value is unsure. CCSD(T) is unsure, since its triples move it by 0.65 eV for this value.", "ωB97M-V": 12.39, "PBE0-D3(BJ)": 12.52, "r²SCAN-D4": 12.76, "B2GP-PLYP-D3(BJ)": 12.87, "CCSD(T)": 13.04}, {"member": "e⁻ + Mo(NtBu)(NH2) → Mo(NH2)⁺ + NtBu + 2 e⁻ (X = NH2, amido)", "note": "ωB97M-V is 0.40 eV from CCSD(T) for this value, so the main value is unsure.", "ωB97M-V": 11.3, "PBE0-D3(BJ)": 11.28, "r²SCAN-D4": 11.35, "B2GP-PLYP-D3(BJ)": 11.74, "CCSD(T)": 11.7}, {"member": "e⁻ + Mo(NtBu)(NMe2) → Mo(NMe2)⁺ + NtBu + 2 e⁻ (X = NMe2, dimethylamido)", "ωB97M-V": 10.74, "PBE0-D3(BJ)": 10.65, "r²SCAN-D4": 10.68, "B2GP-PLYP-D3(BJ)": 11.21}, {"member": "e⁻ + Mo(NtBu)(OH) → Mo(OH)⁺ + NtBu + 2 e⁻ (X = OH, hydroxo)", "note": "ωB97M-V is 0.64 eV from CCSD(T) for this value, so the main value is unsure. CCSD(T) is unsure, since its triples move it by 0.66 eV for this value.", "ωB97M-V": 12.13, "PBE0-D3(BJ)": 12.28, "r²SCAN-D4": 12.49, "B2GP-PLYP-D3(BJ)": 12.66, "CCSD(T)": 12.78}], "agreement": {"margin": 0.05, "all methods": {"on_each_member's_sign": {"agree": 8, "disagree": 0}, "on_each_pair's_order": {"agree": 26, "disagree": 0, "too_close_to_tell": 2}}, "PBE0-D3(BJ) against ωB97M-V": {"on_each_member's_sign": {"agree": 8, "disagree": 0}, "on_each_pair's_order": {"agree": 26, "disagree": 0, "too_close_to_tell": 2}, "mean_difference": 0.0912, "mean_absolute_difference_as_percent_of_the_mean_size": 1.0, "mean_absolute_difference_in_changes_between_members_as_percent_of_their_mean_size": 13.2}, "r²SCAN-D4 against ωB97M-V": {"on_each_member's_sign": {"agree": 8, "disagree": 0}, "on_each_pair's_order": {"agree": 26, "disagree": 0, "too_close_to_tell": 2}, "mean_difference": 0.284, "mean_absolute_difference_as_percent_of_the_mean_size": 2.5, "mean_absolute_difference_in_changes_between_members_as_percent_of_their_mean_size": 23.9}, "B2GP-PLYP-D3(BJ) against ωB97M-V": {"on_each_member's_sign": {"agree": 8, "disagree": 0}, "on_each_pair's_order": {"agree": 26, "disagree": 0, "too_close_to_tell": 2}, "mean_difference": 0.471, "mean_absolute_difference_as_percent_of_the_mean_size": 4.0, "mean_absolute_difference_in_changes_between_members_as_percent_of_their_mean_size": 5.8}, "CCSD(T) against ωB97M-V": {"on_each_member's_sign": {"agree": 7, "disagree": 0}, "on_each_pair's_order": {"agree": 19, "disagree": 0, "too_close_to_tell": 2}, "mean_difference": 0.58, "mean_absolute_difference_as_percent_of_the_mean_size": 4.9, "mean_absolute_difference_in_changes_between_members_as_percent_of_their_mean_size": 15.6}}}, {"quantity": "the threshold at 0 K of dissociative attachment, with the electron on what remains, in eV", "methods_and_checks": ["A threshold is the least energy that an electron has to bring for the parts at rest, with no barrier or resonance calculated, and a negative one means that the step gives out energy. Single points in PySCF, in a triple-zeta basis with diffuse functions (quadruple zeta for CCSD(T)), on ωB97X-D3(BJ) structures, with a shared spin–orbit shift and, unless the value is vertical, zero-point energy. A member may never have been made. Each ion has the lowest form that any start reached. Other isomers weren't searched for, and may lie lower. Thresholds of attachment aren't checked against measurements."], "members": [{"member": "e⁻ + Mo(NtBu)H → MoH⁻ + NtBu (X = H)", "note": "The methods disagree on the spin of MoH⁻: the septet is lower in PBE0-D3(BJ) and r²SCAN-D4, by up to 0.05 eV. The relaxed MoH⁻ is taken as the quintet in every method. In the reference determinant of CCSD(T), MoH⁻ is a mixture of spins (⟨S²⟩ is 6.57, against 6.00 for a pure quintet), which makes CCSD(T) and B2GP-PLYP-D3(BJ) less sure.", "ωB97M-V": 3.45, "PBE0-D3(BJ)": 3.53, "r²SCAN-D4": 3.58, "B2GP-PLYP-D3(BJ)": 3.91, "CCSD(T)": 3.76}, {"member": "e⁻ + Mo(NtBu)Me → MoMe⁻ + NtBu (X = Me)", "note": "In the reference determinant of B2GP-PLYP-D3(BJ), MoMe⁻ is a mixture of spins (⟨S²⟩ is 6.60, against 6.00 for a pure quintet), which makes B2GP-PLYP-D3(BJ) less sure.", "ωB97M-V": 3.53, "PBE0-D3(BJ)": 3.66, "r²SCAN-D4": 3.69, "B2GP-PLYP-D3(BJ)": 4.0, "CCSD(T)": 3.84}, {"member": "e⁻ + Mo(NtBu)F → MoF⁻ + NtBu (X = F)", "note": "The methods disagree on the spin of MoF⁻: the septet is lower in r²SCAN-D4, by up to 0.07 eV. The relaxed MoF⁻ is taken as the quintet in every method. ωB97M-V is 0.42 eV from CCSD(T) for this value, so the main value is unsure.", "ωB97M-V": 3.79, "PBE0-D3(BJ)": 4.03, "r²SCAN-D4": 4.1, "B2GP-PLYP-D3(BJ)": 4.34, "CCSD(T)": 4.21}, {"member": "e⁻ + Mo(NtBu)Cl → MoCl⁻ + NtBu (X = Cl)", "note": "ωB97M-V is 0.39 eV from CCSD(T) for this value, so the main value is unsure. CCSD(T) is unsure, since its triples move it by 0.65 eV for this value. Its own record has more doubts.", "ωB97M-V": 3.37, "PBE0-D3(BJ)": 3.35, "r²SCAN-D4": 3.38, "B2GP-PLYP-D3(BJ)": 3.87, "CCSD(T)": 3.76}, {"member": "e⁻ + Mo(NtBu)Br → MoBr⁻ + NtBu (X = Br)", "note": "ωB97M-V is 0.38 eV from CCSD(T) for this value, so the main value is unsure. CCSD(T) is unsure, since its triples move it by 0.66 eV for this value.", "ωB97M-V": 3.2, "PBE0-D3(BJ)": 3.17, "r²SCAN-D4": 3.22, "B2GP-PLYP-D3(BJ)": 3.69, "CCSD(T)": 3.57}, {"member": "e⁻ + Mo(NtBu)(NH2) → Mo(NH2)⁻ + NtBu (X = NH2, amido)", "note": "ωB97M-V is 0.36 eV from CCSD(T) for this value, so the main value is unsure.", "ωB97M-V": 3.94, "PBE0-D3(BJ)": 4.12, "r²SCAN-D4": 4.17, "B2GP-PLYP-D3(BJ)": 4.5, "CCSD(T)": 4.3}, {"member": "e⁻ + Mo(NtBu)(NMe2) → Mo(NMe2)⁻ + NtBu (X = NMe2, dimethylamido)", "note": "In the reference determinant of B2GP-PLYP-D3(BJ), Mo(NMe2)⁻ is a mixture of spins (⟨S²⟩ is 6.49, against 6.00 for a pure quintet), which makes B2GP-PLYP-D3(BJ) less sure.", "ωB97M-V": 3.94, "PBE0-D3(BJ)": 4.15, "r²SCAN-D4": 4.22, "B2GP-PLYP-D3(BJ)": 4.56}, {"member": "e⁻ + Mo(NtBu)(OH) → Mo(OH)⁻ + NtBu (X = OH, hydroxo)", "note": "ωB97M-V is 0.39 eV from CCSD(T) for this value, so the main value is unsure.", "ωB97M-V": 4.0, "PBE0-D3(BJ)": 4.2, "r²SCAN-D4": 4.24, "B2GP-PLYP-D3(BJ)": 4.56, "CCSD(T)": 4.39}], "agreement": {"margin": 0.05, "all methods": {"on_each_member's_sign": {"agree": 8, "disagree": 0}, "on_each_pair's_order": {"agree": 25, "disagree": 0, "too_close_to_tell": 3}}, "PBE0-D3(BJ) against ωB97M-V": {"on_each_member's_sign": {"agree": 8, "disagree": 0}, "on_each_pair's_order": {"agree": 26, "disagree": 0, "too_close_to_tell": 2}, "mean_difference": 0.124, "mean_absolute_difference_as_percent_of_the_mean_size": 3.7, "mean_absolute_difference_in_changes_between_members_as_percent_of_their_mean_size": 33.9}, "r²SCAN-D4 against ωB97M-V": {"on_each_member's_sign": {"agree": 8, "disagree": 0}, "on_each_pair's_order": {"agree": 26, "disagree": 0, "too_close_to_tell": 2}, "mean_difference": 0.172, "mean_absolute_difference_as_percent_of_the_mean_size": 4.7, "mean_absolute_difference_in_changes_between_members_as_percent_of_their_mean_size": 37.3}, "B2GP-PLYP-D3(BJ) against ωB97M-V": {"on_each_member's_sign": {"agree": 8, "disagree": 0}, "on_each_pair's_order": {"agree": 25, "disagree": 0, "too_close_to_tell": 3}, "mean_difference": 0.526, "mean_absolute_difference_as_percent_of_the_mean_size": 14.4, "mean_absolute_difference_in_changes_between_members_as_percent_of_their_mean_size": 18.0}, "CCSD(T) against ωB97M-V": {"on_each_member's_sign": {"agree": 7, "disagree": 0}, "on_each_pair's_order": {"agree": 20, "disagree": 0, "too_close_to_tell": 1}, "mean_difference": 0.364, "mean_absolute_difference_as_percent_of_the_mean_size": 10.1, "mean_absolute_difference_in_changes_between_members_as_percent_of_their_mean_size": 13.4}}}]}